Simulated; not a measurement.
{"formula": "Sc2GaAlC", "space_group": "P4/mmm", "property": "relaxed structure and formation energy", "method": {"name": "r²SCAN", "program": "dft", "known_error": "On alloys and other crystals with few anions or none in our tests, it missed measured formation enthalpies by 0.05 eV per atom and volumes by 1.5% on average. Its competing phases and elements may have used any of our builds. Put on one zero, their energies agreed within 0.13 meV per atom in nine of ten, but about one magnetic run in fifty ended in another state."}, "notes": ["A learned potential took the relaxation's first steps, and DFT finished it. No distortion of lower symmetry was looked for, except any that an order of spins or orbitals brings, so the crystal may be unstable against one.", "The hull is built from a list of measured and predicted phases of these elements, in the same method. Most of those were relaxed by a learned potential and then loosely by DFT, which in a few left the potential's cell as it was.", "In our tests the cohesive energies of 22 transition metals missed by 0.4 eV per atom on average, and a compound carries its elements' errors in proportion.", "The states at the Fermi level are averaged over about 0.1 eV.", "Our list of phases has no other structure of this formula, so none was compared."], "structure": {"cell": {"a": 4.525, "c": 3.913}, "sites": [["Sc", "2e", 0, 0.5, 0.5], ["Ga", "1a", 0, 0, 0], ["Al", "1c", 0.5, 0.5, 0], ["C", "1d", 0.5, 0.5, 0.5]], "relaxed_in": "r²SCAN", "before_relaxation": {"source": "a calculated one from the Alexandria database", "space_group": "P4/mmm", "cell": {"a": 4.545, "c": 3.933}, "sites": [["Sc", "2e", 0, 0.5, 0.5], ["Ga", "1a", 0, 0, 0], ["Al", "1c", 0.5, 0.5, 0], ["C", "1d", 0.5, 0.5, 0.5]]}}, "values": {"formation_energy_eV_per_atom": -0.619, "energy_above_hull_meV_per_atom": 43, "cohesive_energy_eV_per_atom": 5.04, "band_gap_eV": 0.0, "states_at_fermi_level_per_eV_per_atom": 0.12, "unenhanced_sommerfeld_coefficient_mJ_per_K2_per_mol_of_atoms": 0.28, "density_g_per_cm3": 4.12, "volume_Å3_per_atom": 16.02, "magnetic_order": "none", "dimensions_of_bonding": 3, "is_polar": false, "nearest_neighbours_Å": {"Al–C": 1.96, "Sc–C": 2.26, "Sc–Ga": 2.99}, "neighbours": {"Sc": "2 C at 2.26 Å (180° apart), 4 Ga at 2.99 Å, 4 Al at 2.99 Å and 4 Sc at 3.20 Å", "Ga": "8 Sc at 2.99 Å and 4 Al at 3.20 Å [cuboctahedron]", "Al": "2 C at 1.96 Å (180° apart), 8 Sc at 2.99 Å and 4 Ga at 3.20 Å", "C": "2 Al at 1.96 Å (180° apart) and 4 Sc at 2.26 Å [CAl₂Sc₄ octahedron]"}, "shortest_distances_of_other_pairs_Å": {"Ga–Ga": 3.91, "Al–Al": 3.91}, "lowest_mixture_of_other_formulas": [{"formula": "Sc2Ga2Al", "space_group": "P4/mbm", "share_of_atoms": 0.387, "formation_energy_eV_per_atom": -0.663, "structure_is_from": "Alexandria"}, {"formula": "Sc2Al2C3", "space_group": "R-3m", "share_of_atoms": 0.361, "formation_energy_eV_per_atom": -0.597, "structure_is_from": "our own calculations"}, {"formula": "Sc3GaC", "space_group": "Pm-3m", "share_of_atoms": 0.226, "formation_energy_eV_per_atom": -0.786, "structure_is_from": "the Materials Project"}, {"formula": "ScAl3", "space_group": "Pm-3m", "share_of_atoms": 0.026, "formation_energy_eV_per_atom": -0.481, "structure_is_from": "the Materials Project"}], "energy_above_that_mixture_meV_per_atom": 43}, "notes_on_the_results": {"notes": ["The formation energy is relative to hcp Sc (ferromagnetic in r²SCAN, unlike the real metal; the moments lower that metal by about 40 meV per Sc atom), α-Ga, fcc Al and graphite.", "No lower state came from starting with parallel spins.", "Its electrons could fill whole bands, but these overlap the next by at least 0.89 eV."]}, "run_times": {"relaxation_and_ground_state": ["The learned potential PET-MAD, first guess at the structure, which DFT may not use (5 atoms): 13 s on 4 vCPUs (AMD EPYC).", "r²SCAN single point, 5 runs (5 atoms): from 6 s (384 k-points, light settings) to 10 s (1,134 k-points) on 4 vCPUs, summing to 42 s.", "r²SCAN relaxation (5 atoms, 432 k-points, 6 steps): 10 s on 4 vCPUs (AMD EPYC).", "r²SCAN single point with band energies, 3 runs (5 atoms, 504 k-points): from 5 s (bands at 13 k-points) to 8 s (bands at 258 k-points) on 4 vCPUs, summing to 20 s.", "r²SCAN single point with band energies (5 atoms, 504 k-points, bands at 776 k-points): 8 s on 16 vCPUs (AMD EPYC).", "Together these used 7.8 vCPU-minutes."]}}